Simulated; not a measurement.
{"formula": "Sn3TeSe8", "space_group": "R-3m", "property": "point defect", "of": {"defect": "Se vacancy", "site": ["Se", "18h", 0.1618, 0.8382, 0.0815]}, "method": {"name": "r²SCAN+rVV10 supercell at one k-point, searched from several starting structures in PBEsol, corrected for its size, and set against HSE06's band edges", "program": "VASP 6.6.1, with our DFT code for the band edges and the permittivity, and pydefect 0.10.1 for the correction", "known_error": "Seven anion vacancies' levels were 0.6 eV from measured ones on average; formation energies were 0.5 eV off for Schottky and Frenkel pairs, nearly all in halides, and a like calculation of neutral oxygen vacancies was 0.8 eV off; those tests had no host whose gap r²SCAN closes."}, "caution": "Some of these results are doubtful; see the notes after them.", "structure": {"cell": {"a": 7.705, "c": 18.905}, "sites": [["Sn", "9d", 0.5, 0, 0.5], ["Te", "3b", 0, 0, 0.5], ["Se", "6c", 0, 0, 0.2492], ["Se", "18h", 0.1618, 0.8382, 0.0815]], "relaxed_in": "r²SCAN+rVV10", "starting_structure": "a calculated one from the Alexandria database"}, "values": {"host_band_gap_eV": 0.3, "stable_charges": [2, 1, 0], "further_charges_may_be_stable": true, "transition_levels": [{"charges": "+2/+1", "above_valence_band_eV": 0.26, "below_conduction_band_eV": 0.05, "kind": "shallow donor"}, {"charges": "+1/0", "above_valence_band_eV": 0.29, "below_conduction_band_eV": 0.01, "kind": "shallow donor"}], "formation_energy_with_fermi_level_at_valence_band_top_eV": {"+2": 0.67, "+1": 0.93, "0": 1.22}, "formation_energy_with_fermi_level_in_mid_gap_eV": 0.98, "growth_for_these_energies": {"favours_the_defect": "most", "chemical_potentials_from_elements_at_0_K_eV": {"Se": -0.02}, "in_equilibrium_with": ["the phases into which the crystal would decompose, in its place", "elemental Te", "solid TeSe₂ from the Materials Project"]}, "opposite_growth": {"chemical_potentials_from_elements_at_0_K_eV": {"Se": 0.0}, "in_equilibrium_with": ["the phases into which the crystal would decompose, in its place", "elemental Se"], "adds_to_formation_energy_eV": 0.02}}, "ground_state": {"method": "r²SCAN+rVV10", "program": "our DFT code", "energy_above_hull_meV_per_atom": 14, "magnetic_order": "none"}, "notes_on_the_results": {"notes": ["Charges from +2 to 0 were calculated, in a supercell of 48 atoms whose images lie 10.9 Å apart. There, at one mean-value k-point, away from Γ, VASP relaxed nine defect structures with PBEsol, and then, with r²SCAN+rVV10, the best at each charge that the defect held. A relaxation stops, often at its first step in the second functional, once it is predicted to gain under 4 meV more in the first or 8 meV in the second, and that gain is counted. One that runs out of steps may have up to 50 meV left. The size correction (after Kumagai and Oba) uses a static permittivity of 7 to 35 by axis, from our DFT code's perturbation theory with r²SCAN. That functional gives this crystal next to no gap, so the permittivity is a rough one, from a coarse k-mesh that avoids the points of high symmetry. Of three sites it is on the one that is lowest at a charge of +2, by 0.06 and 0.14 eV in PBEsol. Its other charges were started only there, and on another site its levels may differ.", "Aligned by the mean electrostatic potential, HSE06's valence-band top lies 0.13 eV below r²SCAN+rVV10's, and its conduction-band bottom 0.17 eV above r²SCAN+rVV10's, whose gap is 0.01 eV with the supercell's settings. Since its bands meet or nearly do, r²SCAN+rVV10's edges needn't be the same states as HSE06's, so whatever rests on them is rough. Spin–orbit coupling is left out, and may narrow that gap by up to a few tenths of an eV. Unless it is said below, a deep level stays put while those edges move, so its depth changes by that edge's shift.", "The level (+2/+1) is shallow: no deeper state of its electron was found by a search that began in PBEsol, and a hydrogen-like model with a calculated band mass of 0.37 free-electron masses binds it by roughly 0.048 eV. The level (+1/0) is shallow: no deeper state of its electron was found by a search that began in PBEsol, and a hydrogen-like model with a calculated band mass of 0.37 free-electron masses binds it by roughly 0.012 eV.", "At a charge of +2, its 2 nearest Sn (at first 2.72 Å away) move about 0.4 Å outwards, and its nearest Te (at first 2.80 Å away) moves about 0.1 Å inwards.", "At a charge of 0 it or the atoms near it can rearrange, but the best such structure that was found misses being stable by 0.03 eV where it comes nearest: its 2 nearest Sn (at first 2.72 Å away) move by up to 0.5 Å outwards and 0.3 Å inwards, and its nearest Te (at first 2.80 Å away) moves about 0.05 Å inwards.", "These energies put the crystal 14 meV per atom above its competing phases of other formulas, which is within the functional's error, so it is taken as level with them, which narrows the chemical potentials' range or fixes them.", "No run was made at a negative charge, since the search stops where PBEsol shows no level of the defect's own for more electrons, so such a state isn't ruled out.", "With so narrow a gap in r²SCAN the bands are far from parabolic, so the band mass is rough, and so is a shallow level's depth.", "The remaining notes are on the crystal's structure and ground state.", "The crystal's relaxation began in space group C2/m with 12 atoms in the primitive cell, and ended within 0.03 Å of the higher symmetry of space group R-3m.", "The ground state's bands, in r²SCAN+rVV10, touch or overlap only slightly, and that functional can close a real gap."]}, "run_times": {"this_property": ["Our DFT code, r²SCAN single point, 2 runs (12 atoms): 13 s (3×3×3 k-mesh) and 33 s (5×5×5 k-mesh) on 4 vCPUs (Intel Xeon).", "Our DFT code, r²SCAN single point (12 atoms, 300 k-points): 24 s on 16 vCPUs (Intel Xeon).", "Our DFT code, r²SCAN single point with band energies, 3 runs (12 atoms, 5×5×5 k-mesh): from 11 s (bands at 30 k-points) to 26 s (bands at 240 k-points) on 16 vCPUs (Intel Xeon), summing to 50 s.", "Our DFT code, r²SCAN single point with band energies (12 atoms, 4×4×4 k-mesh, bands at 4 k-points): 20 s on 4 vCPUs (Intel Xeon).", "Our DFT code, HSE06 single point with band energies (12 atoms, 48 k-points, bands at 2 k-points): 3.5 min on 16 vCPUs (Intel Xeon).", "Our DFT code, r²SCAN DFPT permittivity and Born charges with their ground state (12 atoms, 3×3×3 k-mesh): 4.4 min on 16 vCPUs (Intel Xeon).", "Our DFT code, r²SCAN DFPT Γ-point phonons with their ground state (12 atoms, 3×3×3 k-mesh): 14 min on 16 vCPUs (Intel Xeon).", "pydefect, finite-size charge corrections, 7 runs: 2 to 3 s each on 4 vCPUs, summing to 16 s.", "Its runs, timed or not, include those on the perfect crystal, and any on an element, but not those behind its hull of competing phases."]}}